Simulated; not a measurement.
{"formula": "K2Sn(OH)6", "space_group": "R-3", "property": "refractive index and optical absorption", "method": {"name": "r²SCAN by independent particles, moved to HSE06's gap, without excitons, local fields, phonons or spin–orbit coupling", "program": "dft", "known_error": "In our tests on 54 crystals with direct gaps over 1.2 eV, it missed the refractive index measured below the gap by 3% on average, while Abbe numbers were about a quarter too high, and absorption near the edge was often only half the measured."}, "notes": ["The remaining notes are on the crystal's structure and ground state.", "The gap in r²SCAN is typically 20 to 30% too narrow, by our tests."], "structure": {"cell": {"a": 6.553, "c": 12.604}, "sites": [["K", "6c", 0, 0, 0.2884], ["Sn", "3a", 0, 0, 0], ["O", "18f", 0.04, 0.4611, 0.7598], ["H", "18f", 0.0043, 0.562, 0.8038]], "relaxed_in": "r²SCAN", "starting_structure": "a measured one from the Crystallography Open Database"}, "values": {"refractive_index_at_long_wavelengths": 1.6, "electronic_permittivity": 2.55, "refractive_index_at_589_nm": 1.61, "birefringence_at_long_wavelengths": 0.005, "birefringence_at_589_nm": 0.006, "abbe_number": 61, "onset_of_direct_absorption_at_1_per_μm_eV": 5.97, "onset_above_band_gap_eV": 0.25, "onset_of_direct_absorption_at_10_per_μm_eV": 6.83, "direct_absorption_at_589_nm_per_μm": 0, "efficiency_of_an_ideal_solar_cell_0.5_μm_thick_by_direct_absorption_percent": 0.0}, "ground_state": {"method": "r²SCAN", "program": "dft", "energy_above_hull_meV_per_atom": 0, "magnetic_order": "none"}, "notes_on_the_results": {"notes": ["Every transition is moved up by 1.11 eV, which makes the least direct gap 5.73 eV, as in HSE06. That is also its band gap.", "The transition across r²SCAN's least direct gap, at Γ, is forbidden or nearly so: its Kane energy 2|p|²/m is under 0.01 eV. The first transition at that point whose mean Kane energy is 1 eV or more lies 0.23 eV higher.", "The polarisations' onsets lie close together: their spread, from where one reaches 1 per μm to where all do, is 0.04 eV.", "Up to 13 eV, the mean ε₂, smoothed, has peaks of 1.3 at 8.0 eV and 2.6 at 10.3 eV.", "The onsets share the error of HSE06's gap. In our tests on crystals other than halides to which it gave 4 to 6 eV, HSE06 missed 14 measured band gaps by 0.4 eV on average, nearly always too narrow, and 28 edges of absorption by as much, either way."]}, "run_times": {"this_property": ["HSE06 single point with band energies (15 atoms, 50 k-points, bands at 2 k-points): 12 s on 16 vCPUs (AMD EPYC).", "r²SCAN single point with independent-particle optics, 2 runs (15 atoms, 5×5×5 k-mesh): 8 s (1 k-point for the optics, 26 empty bands) and 1.7 min (38 empty bands) on 4 vCPUs (AMD EPYC).", "Together these used 10 vCPU-minutes."]}}